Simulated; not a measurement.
{"formula": "CrRhGa2", "space_group": "Fm-3m", "property": "Bader charges", "method": {"name": "r²SCAN, with Bader's analysis of the density", "program": "our DFT code", "known_error": "In our tests on over 100 crystals, our DFT code's and VASP's mean charges of an element differed by 0.01 e in the median, and by about 0.3 e at most, in perchlorates, where our DFT code's match a calculation with all the electrons."}, "notes": ["A Bader charge is not an oxidation state: in a salt it's usually smaller, and in an alloy it also counts how the atoms share the space.", "Our own script averages the atoms' charges, and gives any maximum of the density on a bond between two like atoms of a non-metal or metalloid to those atoms.", "Electrons between the atoms, as in an electride, count as an atom's unless the density has a maximum there.", "The remaining notes are on the crystal's structure and ground state.", "r²SCAN puts the magnetic metals Cr, Fe and Co too low in energy beside many of their compounds, so one that has been made can seem unstable, most of all where that element is among its competing phases.", "r²SCAN can give a metal moments that are too large, or that the real one lacks, and can choose the wrong order."], "values": {"mean_charges_e": {"Cr": 0.67, "Rh": -1.01, "Ga": 0.17}, "mean_basin_volumes_Å3": {"Cr": 11.4, "Rh": 18.1, "Ga": 13.1}}, "structure": {"cell": {"a": 6.066}, "sites": [["Cr", "4a", 0, 0, 0], ["Rh", "4b", 0.5, 0.5, 0.5], ["Ga", "8c", 0.25, 0.25, 0.25]], "relaxed_in": "r²SCAN", "starting_structure": "a calculated one from the Alexandria database"}, "ground_state": {"method": "r²SCAN", "program": "our DFT code", "energy_above_hull_meV_per_atom": 37, "magnetic_order": "ferromagnetic"}, "run_times": {"this_property": ["Our DFT code, r²SCAN single point with Bader charges (4 atoms, 16×16×16 k-mesh, spin-polarised): 35 s on 4 vCPUs (Intel Xeon)."]}}